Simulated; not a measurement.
{"material": "amorphous SiO₂/largely crystalline HfO₂ with an oxide layer of 75% Tm and 25% C", "family": "dipole layers between amorphous silica and largely crystalline hafnia", "design": {"dopant": "Tm", "codopant": "C", "share": 25}, "added_cations_1e14_per_cm2": {"C": 1.81, "Tm": 5.44}, "method": "Learned potentials made this structure. NEP89 quenched the two films, and PET-MAD relaxed them, and then, with every mass set to 25 u, melted the middle of the stack at 5000 K, held it at 3200 K for 4.5 ps, cooled it to 1400 K in 9 ps and then to 100 K, and relaxed it. r²SCAN in our DFT code at 500 eV (PAW, Γ point, dipole correction) then relaxed it for up to 12 steps, towards 0.12 eV/Å. Atoms tagged 0 stayed where the potentials put them, and those tagged 2 moved as one body. The undoped stacks' and crystalline oxides' values were calculated beforehand in our DFT code, with the same PAW files. A threshold shift is the vacuum step of a blank, which is the same stack with a layer of HfO₂, less this stack's. The learned potential is poor for open 4f shells, so it melted Lu in place of Tm, and only the DFT relaxation tells the two apart. There Tm is trivalent, with its 4f electrons held in the core, so their levels are left out of the gap. In trials with C alone, no chain of bonds joined the silica to the hafnia in 12 of 16 cells. The shift of such a cell is that of two separate faces with the oxide between them, and not of a bonded gate stack. About half of the carbon was free CO₂.", "check_against_measurements": "This method missed its check: for six elements, differences between mean shifts were 0.32 V off, where 0.25 was allowed and predicting no change gives 0.44. That supports a large change's direction, and not its size. The other quantities are unchecked. No measured shift was compared for C. No measured shift was compared for Tm.", "limits": "There is no silicon channel, gate metal or fixed charge, and the layer was put at the interface by hand. The potentials have no explicit long-range electrostatics. PET-MAD's energies favour large dipoles more than r²SCAN's do, so it probably exaggerates differences between layers. The slab's free faces can set its gap. The melt's height is fixed by an assumed volume for each oxide, which the added thickness mostly repeats.", "note": "This is one small glass. Its step scatters from glass to glass by 0.6 to 1.2 V, depending on the layer, so only the mean of many is a prediction. A state's shares are as our DFT code divides it among the atoms, and another division would give other shares.", "caution": "Some of these results are doubtful; see the notes after them.", "zero_of_the_shifts": "The blank only adds HfO₂ to HfO₂, which should shift nothing, yet its vacuum step lies 0.26 ± 0.05 V from that of the stack with no layer, for an unknown cause. So the zero of these shifts is unsure by about that much, and those from the blank were mostly more negative than the measured ones.", "threshold_shift_of_all_cells_V": {"mean": -0.318, "standard_error": 0.092, "cells": 124, "mean_from_the_stack_with_no_layer": -0.047}, "r2SCAN": {"vacuum_step_hafnia_less_silica_eV": -2.097, "slab_gap_eV": 2.892, "highest_filled_state_shares": {"O": 0.95, "Si": 0.05, "Hf": 0.0, "Tm": 0.0, "C": 0.0}, "lowest_empty_state_shares": {"O": 0.42, "Si": 0.0, "Hf": 0.58, "Tm": 0.0, "C": 0.0}, "threshold_shift_V": 0.268, "largest_force_left_eV_per_angstrom": 0.082, "dopants": {"C": {"effective_coordination_number": 2.95, "oxygen_bond_angstrom": 1.283, "share_of_its_oxygens_on_Si": 0.17, "share_of_its_oxygens_on_Hf": 0.33}, "Tm": {"effective_coordination_number": 4.84, "oxygen_bond_angstrom": 2.198, "share_of_its_oxygens_on_Si": 0.59, "share_of_its_oxygens_on_Hf": 0.41}}, "Si_O_Si_bridges": 42, "oxygens_on_one_Si": 13, "O_O_bonds": 0}, "structure_from_the_learned_potentials": {"cell_angstrom": [10.5, 10.5, 29.0], "elements": "O O Si O O Si O O O O Si Si O Si O O Si Si Si O Si O O O Si Si O O O O Si Si O O O O Si O O O O O Si O Si Si O Si O O O O Si O O O O O O O O Si O Si Si Si O O Si O O O O O Hf O O O O O O Hf Hf Hf Hf O Hf Hf O O O O O O O Hf O Hf O O O O O O Hf O Hf Hf O O Hf O Hf O O O O O Hf Hf Hf O O Hf O O O Hf O O O Hf Hf O O Hf O O O O Hf Hf O O O Tm Tm O C O Tm C O O Tm O Tm O O O Tm O O O O", "tags": "100111001101111001110010100101000110100000010100001100010110011111110101211221212111122111112222212112211222112221221111111122221112212212112222111111111111111111111", "positions_angstrom": [[7.526, 1.784, 11.109], [4.109, 6.675, 7.203], [1.584, 4.051, 7.727], [8.984, 6.519, 12.664], [7.494, 5.84, 10.746], [1.816, 2.88, 11.078], [2.352, 7.379, 5.45], [8.678, 5.124, 7.344], [2.591, 2.05, 9.791], [8.687, 3.418, 9.391], [1.629, 8.667, 6.171], [9.057, 2.508, 10.737], [3.65, 8.44, 14.97], [1.742, 8.664, 9.395], [9.297, 9.227, 11.857], [1.655, 8.47, 7.797], [7.398, 9.168, 8.26], [2.51, 7.78, 14.017], [9.462, 9.9, 10.4], [2.302, 2.057, 12.374], [3.836, 0.393, 6.028], [2.869, 3.189, 7.259], [1.782, 8.895, 13.104], [0.127, 3.354, 7.562], [4.673, 6.437, 12.464], [7.943, 5.652, 5.98], [7.91, 9.407, 5.16], [1.957, 7.164, 10.129], [6.96, 10.434, 7.339], [1.277, 7.23, 14.947], [5.672, 6.67, 7.623], [6.789, 10.482, 5.719], [5.194, 10.15, 5.478], [2.874, 9.85, 9.695], [0.228, 2.81, 10.91], [5.534, 3.272, 6.385], [8.972, 5.351, 11.517], [0.074, 8.82, 5.683], [6.182, 8.06, 8.319], [6.534, 6.389, 6.292], [7.602, 4.289, 5.107], [2.514, 9.981, 5.776], [3.943, 3.288, 6.029], [5.013, 1.107, 10.112], [9.007, 8.393, 5.885], [9.851, 0.363, 15.306], [3.984, 0.674, 7.634], [2.973, 6.073, 6.197], [8.116, 2.613, 7.01], [3.692, 1.853, 5.274], [2.108, 4.533, 11.477], [1.718, 4.608, 9.197], [9.042, 3.619, 7.858], [3.614, 4.779, 5.375], [7.008, 1.477, 5.074], [4.899, 6.076, 10.91], [8.846, 6.849, 5.333], [5.324, 5.129, 13.254], [0.265, 9.192, 9.775], [8.65, 8.45, 7.484], [5.913, 5.393, 8.591], [3.601, 0.829, 9.294], [9.53, 0.95, 10.163], [1.41, 5.606, 10.417], [5.935, 2.05, 11.169], [6.056, 5.131, 10.2], [10.294, 5.736, 10.627], [5.765, 3.618, 10.618], [7.038, 2.917, 5.844], [7.954, 9.332, 9.788], [1.665, 5.462, 6.948], [5.434, 1.772, 12.696], [0.512, 6.048, 23.919], [5.758, 6.09, 15.235], [10.184, 3.975, 19.46], [8.152, 7.789, 21.911], [5.431, 0.794, 22.106], [3.393, 3.399, 17.656], [8.196, 2.537, 23.865], [9.744, 9.342, 15.914], [0.506, 2.548, 23.924], [1.008, 7.139, 17.008], [8.624, 7.777, 19.764], [8.474, 2.566, 16.926], [3.186, 4.722, 19.281], [0.504, 9.551, 23.926], [6.904, 4.288, 23.492], [5.245, 7.956, 19.514], [4.172, 9.536, 20.272], [0.777, 4.35, 15.509], [10.399, 3.109, 17.688], [9.441, 5.894, 20.219], [8.152, 4.286, 21.907], [8.196, 9.534, 23.871], [5.431, 4.294, 22.102], [1.654, 7.799, 23.497], [0.181, 0.796, 22.108], [3.062, 0.684, 19.855], [2.902, 7.805, 21.91], [4.011, 2.425, 20.181], [8.86, 0.776, 18.076], [8.152, 0.786, 21.912], [5.431, 7.797, 22.104], [9.359, 2.419, 20.328], [5.154, 2.481, 18.279], [0.179, 7.798, 22.11], [4.316, 2.544, 22.391], [6.902, 7.789, 23.495], [2.091, 5.959, 18.093], [1.566, 3.745, 19.737], [1.652, 0.798, 23.5], [8.201, 6.033, 23.865], [9.567, 2.543, 22.394], [4.087, 0.704, 18.063], [5.755, 2.542, 23.919], [2.947, 9.55, 23.87], [6.906, 6.598, 19.609], [1.306, 0.552, 19.066], [7.055, 4.566, 19.912], [0.068, 10.022, 17.948], [7.944, 0.627, 19.852], [8.558, 1.302, 15.363], [5.342, 4.391, 18.971], [3.806, 9.771, 16.591], [2.903, 4.297, 21.906], [2.952, 6.049, 23.861], [2.95, 2.552, 23.868], [9.569, 6.043, 22.393], [10.492, 0.221, 13.844], [10.041, 7.981, 18.252], [9.927, 5.897, 16.386], [9.565, 9.546, 22.397], [6.901, 0.789, 23.497], [4.754, 8.335, 17.673], [5.759, 6.042, 23.916], [4.319, 6.045, 22.388], [1.836, 9.017, 17.204], [0.181, 4.293, 22.108], [6.691, 2.177, 19.638], [9.482, 9.621, 20.208], [1.657, 4.296, 23.495], [4.315, 9.546, 22.395], [5.754, 9.542, 23.923], [2.902, 0.803, 21.913], [4.194, 6.312, 20.211], [6.036, 8.248, 14.849], [1.71, 2.722, 16.579], [8.764, 3.816, 11.884], [10.096, 4.756, 15.812], [3.188, 1.113, 15.322], [9.996, 8.419, 13.76], [5.451, 5.049, 14.59], [7.844, 8.541, 13.931], [5.498, 10.197, 15.567], [7.556, 7.961, 11.891], [8.201, 4.133, 18.443], [5.334, 1.723, 14.754], [3.193, 6.654, 13.064], [6.448, 2.298, 16.781], [7.011, 9.229, 19.579], [2.065, 0.483, 13.552], [9.059, 4.037, 15.58], [5.557, 7.767, 12.777], [0.514, 0.923, 16.349], [5.264, 3.922, 15.095]]}, "structure_after_r2SCAN": {"cell_angstrom": [10.5, 10.5, 29.0], "elements": "O O Si O O Si O O O O Si Si O Si O O Si Si Si O Si O O O Si Si O O O O Si Si O O O O Si O O O O O Si O Si Si O Si O O O O Si O O O O O O O O Si O Si Si Si O O Si O O O O O Hf O O O O O O Hf Hf Hf Hf O Hf Hf O O O O O O O Hf O Hf O O O O O O Hf O Hf Hf O O Hf O Hf O O O O O Hf Hf Hf O O Hf O O O Hf O O O Hf Hf O O Hf O O O O Hf Hf O O O Tm Tm O C O Tm C O O Tm O Tm O O O Tm O O O O", "tags": "100111001101111001110010100101000110100000010100001100010110011111110101211221212111122111112222212112211222112221221111111122221112212212112222111111111111111111111", "positions_angstrom": [[7.547, 1.813, 11.068], [4.109, 6.675, 7.203], [1.584, 4.051, 7.727], [8.982, 6.571, 12.616], [7.485, 5.83, 10.746], [1.847, 2.911, 11.063], [2.352, 7.379, 5.45], [8.678, 5.124, 7.344], [2.628, 2.049, 9.801], [8.709, 3.44, 9.396], [1.629, 8.667, 6.171], [9.089, 2.527, 10.731], [3.45, 8.915, 14.589], [1.73, 8.662, 9.396], [9.171, 9.292, 11.866], [1.655, 8.47, 7.797], [7.398, 9.168, 8.26], [2.393, 7.967, 13.761], [9.447, 9.914, 10.404], [2.349, 2.118, 12.374], [3.836, 0.393, 6.028], [2.869, 3.189, 7.259], [1.578, 8.919, 12.765], [0.127, 3.354, 7.562], [4.599, 6.486, 12.403], [7.943, 5.652, 5.98], [7.91, 9.407, 5.16], [1.97, 7.16, 10.108], [6.96, 10.434, 7.339], [1.24, 7.473, 14.808], [5.672, 6.67, 7.623], [6.789, 10.482, 5.719], [5.194, 10.15, 5.478], [2.869, 9.848, 9.696], [0.261, 2.819, 10.908], [5.534, 3.272, 6.385], [8.984, 5.367, 11.508], [0.074, 8.82, 5.683], [6.182, 8.06, 8.319], [6.534, 6.389, 6.292], [7.602, 4.289, 5.107], [2.514, 9.981, 5.776], [3.943, 3.288, 6.029], [5.048, 1.071, 10.054], [9.007, 8.393, 5.885], [9.792, 0.599, 15.085], [3.984, 0.674, 7.634], [2.973, 6.073, 6.197], [8.116, 2.613, 7.01], [3.692, 1.853, 5.274], [2.126, 4.564, 11.475], [1.738, 4.592, 9.201], [9.042, 3.619, 7.858], [3.614, 4.779, 5.375], [7.008, 1.477, 5.074], [4.896, 6.088, 10.877], [8.846, 6.849, 5.333], [5.172, 5.185, 13.26], [0.253, 9.17, 9.821], [8.65, 8.45, 7.484], [5.913, 5.393, 8.591], [3.606, 0.818, 9.276], [9.56, 0.961, 10.166], [1.415, 5.613, 10.401], [5.957, 2.052, 11.069], [6.055, 5.132, 10.183], [10.299, 5.732, 10.602], [5.753, 3.618, 10.567], [7.038, 2.917, 5.844], [7.948, 9.35, 9.776], [1.665, 5.462, 6.948], [5.423, 1.792, 12.578], [0.451, 6.385, 23.663], [5.221, 6.218, 15.248], [10.121, 4.306, 19.183], [8.091, 8.126, 21.654], [5.37, 1.131, 21.85], [3.296, 3.67, 17.505], [8.135, 2.874, 23.609], [9.662, 9.619, 15.796], [0.445, 2.885, 23.668], [0.982, 7.469, 16.839], [8.56, 8.119, 19.52], [8.495, 2.85, 16.642], [3.158, 5.072, 19.033], [0.444, 9.887, 23.67], [6.843, 4.625, 23.236], [5.201, 8.294, 19.216], [4.123, 9.854, 20.011], [0.762, 4.634, 15.255], [10.391, 3.424, 17.44], [9.33, 6.216, 19.968], [8.091, 4.623, 21.651], [8.135, 9.871, 23.615], [5.37, 4.63, 21.846], [1.593, 8.136, 23.241], [0.12, 1.133, 21.852], [3.054, 1.04, 19.594], [2.841, 8.142, 21.654], [3.971, 2.778, 19.946], [8.81, 1.111, 17.846], [8.091, 1.122, 21.656], [5.37, 8.134, 21.848], [9.318, 2.746, 20.074], [5.132, 2.844, 18.009], [0.118, 8.135, 21.854], [4.255, 2.881, 22.135], [6.841, 8.126, 23.239], [2.162, 6.348, 17.837], [1.491, 4.22, 19.521], [1.591, 1.135, 23.244], [8.14, 6.37, 23.609], [9.506, 2.88, 22.138], [4.142, 1.01, 17.845], [5.694, 2.879, 23.663], [2.886, 9.887, 23.614], [6.863, 6.954, 19.27], [1.319, 0.941, 18.765], [7.021, 4.929, 19.638], [0.01, 10.355, 17.763], [7.875, 0.975, 19.604], [8.504, 1.557, 15.088], [5.314, 4.74, 18.699], [3.718, 10.117, 16.377], [2.842, 4.633, 21.65], [2.891, 6.386, 23.604], [2.889, 2.888, 23.612], [9.508, 6.379, 22.137], [10.503, 0.32, 13.686], [10.026, 8.293, 18.077], [9.937, 6.171, 16.2], [9.504, 9.882, 22.141], [6.84, 1.126, 23.241], [4.773, 8.591, 17.341], [5.698, 6.379, 23.66], [4.258, 6.382, 22.132], [1.803, 9.35, 16.994], [0.12, 4.63, 21.852], [6.624, 2.511, 19.394], [9.439, 9.981, 19.95], [1.596, 4.633, 23.239], [4.254, 9.883, 22.139], [5.693, 9.878, 23.667], [2.841, 1.14, 21.657], [4.183, 6.658, 19.965], [5.871, 8.358, 14.828], [1.71, 2.978, 16.287], [8.798, 3.83, 11.895], [10.097, 5.05, 15.576], [3.13, 1.328, 15.233], [9.877, 8.496, 13.715], [5.036, 5.152, 14.595], [7.714, 8.494, 13.926], [5.442, 10.401, 15.364], [7.473, 7.96, 11.844], [8.146, 4.425, 18.182], [5.368, 1.907, 14.605], [3.115, 6.751, 12.975], [6.458, 2.645, 16.524], [6.963, 9.573, 19.327], [2.11, 0.447, 13.422], [9.048, 4.349, 15.328], [5.473, 7.808, 12.734], [0.403, 1.233, 16.134], [4.734, 4.035, 15.079]]}, "notes_on_the_results": {"known_limit": "Where our DFT code holds a lanthanide's 4f shell in the core, it uses pslibrary's PAW files with an added f projector. That projector was set by agreement with VASP, so a repeat in VASP isn't wholly independent. "}, "run_times": ["melt and quench of 2 cells with the learned potential PET-MAD, 64 runs (165 atoms): 2,733 to 6,020 s each on 4 vCPUs (AMD EPYC).", "r²SCAN relaxation in our DFT code, 126 runs (165 atoms): 150 to 1,183 s each on 16 vCPUs (AMD EPYC, Intel Xeon).", "HSE06 single point in our DFT code, 4 runs (165 atoms): 540 to 1,807 s each on 16 vCPUs (AMD EPYC, Intel Xeon)."]}